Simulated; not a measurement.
{"formula": "Zn2AlTe4", "space_group": "P-42m", "property": "Bader charges", "method": {"name": "r²SCAN+rVV10, with Bader's analysis of the density", "program": "our DFT code", "known_error": "In our tests on over 100 crystals, our DFT code's and VASP's mean charges of an element differed by 0.01 e in the median, and by about 0.3 e at most, in perchlorates, where our DFT code's match a calculation with all the electrons."}, "notes": ["A Bader charge is not an oxidation state: in a salt it's usually smaller, and in an alloy it also counts how the atoms share the space.", "Our own script averages the atoms' charges, and gives any maximum of the density on a bond between two like atoms of a non-metal or metalloid to those atoms.", "Electrons between the atoms, as in an electride, count as an atom's unless the density has a maximum there.", "The values leave out spin–orbit coupling."], "structure": {"cell": {"a": 6.03, "c": 5.709}, "sites": [["Zn", "2e", 0.5, 0, 0], ["Al", "1b", 0.5, 0.5, 0.5], ["Te", "4n", 0.2354, 0.2354, 0.2682]], "relaxed_in": "r²SCAN+rVV10", "starting_structure": "a calculated one from the Alexandria database"}, "values": {"mean_charges_e": {"Zn": 0.55, "Al": 1.98, "Te": -0.77}, "mean_basin_volumes_Å3": {"Zn": 16.8, "Al": 8.4, "Te": 41.4}}, "ground_state": {"method": "r²SCAN+rVV10", "program": "our DFT code", "energy_above_hull_meV_per_atom": 102, "magnetic_order": "none"}, "run_times": {"this_property": ["Our DFT code, r²SCAN+rVV10 single point with Bader charges (7 atoms, 384 k-points): 23 s on 4 vCPUs (AMD EPYC)."]}}